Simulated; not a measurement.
{"formula": "Sr4Zr3TiO12", "space_group": "P-1", "property": "point defect", "of": {"defect": "N on O's site", "site": ["O", "2i", 0.2417, 0.7264, 0.5309]}, "method": {"name": "DD-RSH-CAM supercell at one k-point, with the atoms held where r²SCAN left them after a search in PBEsol, and corrected for its size", "program": "VASP 6.6.1, with our DFT code for the band gap and the permittivities, and pydefect 0.10.1 for the correction", "known_error": "Four deep acceptors' levels were 0.4 to 1.2 eV deeper than measured."}, "notes": ["Only the nearest neighbours are listed, so longer bonds may be left out.", "The remaining notes are on the crystal's structure and ground state.", "In a wide-gap oxide of Ti, V, Nb, Ta, Mo or W, the gap in r²SCAN is typically 0 to 15% below the measured edge of absorption, by our tests."], "caution": "Some of these results are doubtful; see the notes after them.", "values": {"host_band_gap_eV": 5.54, "stable_charges": null, "transition_levels": [{"charges": "+3/+2", "above_valence_band_eV": 2.71, "below_conduction_band_eV": 2.83}, {"charges": "+2/-1", "above_valence_band_eV": null, "below_conduction_band_eV": null}]}, "structure": {"cell": {"a": 5.736, "b": 5.742, "c": 8.138, "alpha": 89.94, "beta": 89.97, "gamma": 89.94}, "sites": [["Sr", "2i", 0.0022, 0.4805, 0.7416], ["Sr", "2i", 0.4975, 0.9778, 0.7421], ["Zr", "1a", 0, 0, 0], ["Zr", "1b", 0, 0, 0.5], ["Zr", "1e", 0.5, 0.5, 0], ["Ti", "1h", 0.5, 0.5, 0.5], ["O", "2i", 0.0636, 0.9849, 0.2511], ["O", "2i", 0.2023, 0.7017, 0.9663], ["O", "2i", 0.2417, 0.7264, 0.5309], ["O", "2i", 0.2735, 0.241, 0.5287], ["O", "2i", 0.2985, 0.2022, 0.9694], ["O", "2i", 0.4424, 0.4916, 0.2592]], "relaxed_in": "r²SCAN", "starting_structure": "a calculated one from the Materials Project"}, "ground_state": {"method": "r²SCAN", "program": "our DFT code", "energy_above_hull_meV_per_atom": 14, "magnetic_order": "none"}, "notes_on_the_results": {"notes": ["Charges from +3 to −1 were calculated, in a supercell of 80 atoms whose images lie 11.5 Å apart. There, at one mean-value k-point, away from Γ, VASP relaxed 20 defect structures with PBEsol, and then, with r²SCAN, the best at each charge that the defect held. A relaxation stops, often at its first step in the second functional, once it is predicted to gain under 4 meV more in the first or 8 meV in the second, and that gain is counted. One that runs out of steps may have up to 50 meV left. The size correction (after Kumagai and Oba) uses a static permittivity of 65 to over 200 by axis. Of three sites it is on the one that is lowest at a charge of −1, by 0.05 and 0.49 eV in PBEsol. Its other charges were started only there, and on another site its levels may differ. Of the six sites that O has, only three were calculated.", "VASP then ran DD-RSH-CAM on five of the defect's structures and on the perfect cell, with the atoms held. Those are the states that were stable in r²SCAN or might become so, and the hybrid hasn't tested any other charge. The valence-band top is the perfect cell's highest level, moved by r²SCAN's step from its k-point to the true top, and the gap of 5.5 eV is DD-RSH-CAM's by our DFT code. DD-RSH-CAM's share of exact exchange falls from 100% at short range to 22% at long range, which is the inverse of the crystal's electronic permittivity, and is half way between at 0.3 Å. Where a band edge is made of d levels whose shell isn't full, DD-RSH-CAM's gap can be far too wide: by 1 to 3 eV in the monoxides from MnO to NiO (Liu et al., 2020, J. Phys.: Condens. Matter 32, 015502). In our tests it is 0.7 eV too wide in TiO₂, whose shell is empty, and in LiCoO₂, whose cobalt has no moment, it is 6.5 eV where HSE06 gives 4.2.", "The study in r²SCAN has these doubts. The closed shell at a charge of +1 came out unstable beside a stable open one, from whose structure it wasn't started. So a lower form or spin of it may have been missed, and its energy and levels aren't settled. That charge may be the lowest in mid-gap, so the energy there isn't settled. The hybrid ran only on its structures, so a level beside a charge of +1 isn't settled here either.", "As the Fermi level rises through the gap, the defect's charge seems to go from +3 to +2, then −1. (+3/+2) lies 2.71 eV above the valence-band top and 2.83 eV below the conduction-band bottom. (+2/−1) isn't settled, and came out 2.77 eV above the valence-band top and 2.77 eV below the conduction-band bottom. It takes more than one electron at once (negative U), and there the charge +1 lies 0.28 eV higher and 0 lies 0.06 eV higher.", "Counting from the valence-band top, the study from r²SCAN's energies, in HSE06's gap of 4.2 eV, has (+3/+2) at 1.80 eV; (+2/−1) at 1.87 eV. That puts (+3/+2) 2.44 eV and (+2/−1) 2.37 eV below HSE06's conduction-band bottom. Not all of that study's levels are settled.", "At a charge of −1, it has 1 Ti at 1.85 Å, 1 Zr at 2.08 Å and 2 Sr at 2.65 to 2.71 Å, where O had 1 Ti at 1.99 Å, 1 Zr at 2.11 Å and 2 Sr at 2.61 to 2.68 Å. At a charge of +2, with one unpaired electron and 61% of the atoms' spin on one N, it has 1 O at 1.38 Å, 1 Ti at 2.07 Å and 2 Sr at 2.70 Å, where O had 1 Ti at 1.99 Å, 1 Zr at 2.11 Å and 2 Sr at 2.61 to 2.68 Å (of which 1 Zr is now 2.40 Å away), and lies 0.4 Å off the site, and one O atom has moved 1.1 Å towards the defect's site. At a charge of +3, it has 2 O at 1.45 Å, 1 Ti at 1.95 Å and 1 Sr at 2.77 Å, where O had 1 Ti at 1.99 Å, 1 Zr at 2.11 Å and 2 Sr at 2.61 to 2.68 Å (of which 1 Sr is now 4.10 Å away and 1 Zr is now 3.37 Å away), and lies 1.4 Å off the site.", "At a charge of +3, DD-RSH-CAM leaves a force of 0.9 eV/Å, net of any in the perfect cell, on an atom, so that state might gain up to some tenths of an eV by relaxing."]}, "run_times": {"this_property": ["Our DFT code, r²SCAN DFPT permittivity and Born charges with their ground state (20 atoms, 36 k-points, further k-points of its own for the field's response): 29 s on 16 vCPUs (AMD EPYC).", "Our DFT code, RPA@r²SCAN dielectric matrix at one q-point with its ground state (20 atoms, 2 k-points, 1,118 empty bands, 150 eV screening cutoff): 31 s on 16 vCPUs (Intel Xeon).", "Our DFT code, DD-RSH-CAM single point (20 atoms, 24 k-points): 49 s on 16 vCPUs (Intel Xeon).", "Our DFT code, r²SCAN single point (20 atoms, 36 k-points): 22 s on 4 vCPUs (Intel Xeon Platinum 8488C).", "Our DFT code, HSE06 single point (20 atoms, 24 k-points): 62 s on 16 vCPUs (AMD EPYC).", "Our DFT code, r²SCAN single point with band energies (20 atoms, 64 k-points, bands at 4 k-points): 23 s on 4 vCPUs (Intel Xeon Platinum 8488C).", "Our DFT code, r²SCAN DFPT Γ-point phonons, permittivity and Born charges with their ground state (20 atoms, 36 k-points, further k-points of its own for the field's response): 3.0 min on 4 vCPUs (Intel Xeon 6975P-C).", "Our DFT code, r²SCAN DFPT Γ-point phonons with their ground state (20 atoms, 150 k-points): 2.1 min on 16 vCPUs (AMD EPYC).", "pydefect, finite-size charge corrections, 25 runs: 2 to 3 s each on 4 vCPUs (AMD EPYC), summing to 55 s.", "Its runs, timed or not, include those on the perfect crystal, and the semilocal search for the defect's structures."]}}